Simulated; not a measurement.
{"formula": "ZnGeO3", "space_group": "R3c", "property": "orbital make-up of the electronic states", "method": {"name": "r²SCAN, with Löwdin's projections of the states", "program": "our DFT code", "known_error": "In our tests on 61 crystals, our DFT code and VASP agreed within 0.05 eV on a centre and 1 point on a share nine times in ten, but another choice of orbitals often changes a share by 10 to 60% of itself, and typically moves a centre by 0.1 eV, or by 0.3 for an early metal's d and 0.7 for a metal's p."}, "notes": ["Our DFT code projects the states on free atoms' orbitals, made orthogonal by Löwdin's method, and our own script averages over energy, so counts and shares are approximate.", "A shell's centre is the mean energy of the middle 80% of its filled states, over all its element's atoms, and its marks are the means around their 10% and 90% points. Its count includes its share of the bonds, so a formally empty shell has one too.", "What a shell has below the lowest energy that is counted, as in the 2s bands of N, O and F, is left out, so its count can be short.", "In our tests against measurement (in arXiv:1505.05245 and arXiv:2007.11150), r²SCAN put the d states of Zn and Cd 1.6 to 3.2 eV too high.", "Energies are from the valence-band top, and states are counted down to −12 eV, or −17 for Zn 3d and Ge 4s. A shell may have gaps between its marks, so its centre is a mean and needn't be a level. Weight in a distant band can pull a mark far out, and the centre too.", "The shares of the highest filled and the lowest empty state are means over any states that are degenerate with them. Those within 0.3 eV can differ, since a flatter band nearby can outweigh that state.", "The remaining notes are on the crystal's structure and ground state.", "The gap of an oxide of Zn, Cd, In or tetravalent Sn in r²SCAN is often half the real one."], "caution": "Some of these results are doubtful; see the notes after them.", "values": {"filled_shells": {"Zn 3d": {"electrons_per_atom": 9.9, "centre_eV": -4.25, "lower_mark_eV": -5.4, "upper_mark_eV": -2.1}, "Ge 4s": {"electrons_per_atom": 0.6, "centre_eV": -8.12, "lower_mark_eV": -9.7, "upper_mark_eV": -4.2}, "Ge 4p": {"electrons_per_atom": 1.0, "centre_eV": -5.25, "lower_mark_eV": -7.5, "upper_mark_eV": -2.5}, "O 2p": {"electrons_per_atom": 5.1, "centre_eV": -2.98, "lower_mark_eV": -6.7, "upper_mark_eV": -0.6}}, "shares_within_0.3_eV_of_the_valence_band_top_percent": {"O 2p": 85, "Zn 3d": 14, "the rest": 1}, "shares_within_0.3_eV_of_the_conduction_band_bottom_percent": {"Ge 4s": 39, "O 2p": 14, "Ge 4p": 1, "the rest": 47}, "shares_of_the_highest_filled_state_percent": {"O 2p": 84, "Zn 3d": 15, "the rest": 1}, "shares_of_the_lowest_empty_state_percent": {"Ge 4s": 39, "O 2p": 9, "the rest": 52}}, "structure": {"cell": {"a": 5.016, "c": 13.052}, "sites": [["Zn", "6a", 0, 0, 0], ["Ge", "6a", 0, 0, 0.2238], ["O", "18b", 0.0542, 0.345, 0.2967]], "relaxed_in": "r²SCAN", "starting_structure": "a calculated one from the Open Quantum Materials Database"}, "ground_state": {"method": "r²SCAN", "program": "our DFT code", "energy_above_hull_meV_per_atom": 81, "magnetic_order": "none"}, "notes_on_the_results": {"notes": ["The rest of the states lies in shells that aren't named, such as most elements' outer s, or in no orbital, as between the atoms. At the conduction-band bottom it is so large that the named shells are a poor description. Most metals' empty p shells aren't projected on, so their neighbours' counts and shares take in part of that weight.", "The remaining notes are on the crystal's structure and ground state.", "Another structure of this formula, one from the Materials Project in space group R-3, lies 65 meV per atom below the crystal."]}, "run_times": {"this_property": ["Our DFT code, r²SCAN single point with density of states (10 atoms, 6×6×6 k-mesh, 14×14×14 k-mesh for the density of states): 16 s on 16 vCPUs (Intel Xeon)."]}}